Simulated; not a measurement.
{"formula": "C13H11CdCl2NO5", "space_group": "P2_1", "property": "relaxed structure and formation energy", "method": {"name": "r²SCAN+rVV10", "program": "dft", "known_error": "On molecular and organic crystals with hydrogen in our tests, none with a Hubbard U, it put 14 formation energies 0.1 eV per atom below their measured enthalpies, and made volumes 5% too small, on average. Its competing phases and elements may have used any of our builds. Put on one zero, their energies agreed within 0.13 meV per atom in nine of ten, but about one magnetic run in fifty ended in another state."}, "notes": ["The hull is built from a list of measured and predicted phases of these elements, in the same method. Most of those were relaxed by a learned potential and then loosely by DFT, which in a few left the potential's cell as it was.", "The formation energy leaves out zero-point energy, which matters with so much hydrogen, and in our tests those of compounds rich in N–H bonds lay 0.06 to 0.19 eV per atom below their measured enthalpies.", "An organic compound can lie far above the hull and still keep, since its bonds change only over high barriers.", "The groups are judged by their atoms' distances, and leave out bonds to metals.", "A label such as H1 counts that element's sites, in the structure's order.", "The formation energy is relative to N₂ molecules, H₂ molecules, hcp Cd, graphite, O₂ molecules and Cl₂ molecules.", "Our list of phases has no other structure of this formula, so none was compared.", "The gap in r²SCAN+rVV10 is typically 20 to 30% too narrow, by our tests."], "values": {"formation_energy_eV_per_atom": -0.483, "energy_above_hull_meV_per_atom": 168, "cohesive_energy_eV_per_atom": 5.0, "band_gap_eV": 3.24, "gap_is_direct": false, "least_direct_gap_eV": 3.26, "density_g_per_cm3": 2.11, "volume_Å3_per_atom": 10.61, "magnetic_order": "none", "covalent_groups_of_non_metals_per_formula_unit": {"C13H9NO4": 1, "H2O": 1}, "dimensions_of_bonding": 1, "is_polar": true, "nearest_neighbours_Å": {"H–O": 0.98, "N–H": 1.03, "H–C": 1.08, "C–O": 1.22, "C–C": 1.37, "H–Cl": 2.24, "Cd–O": 2.33, "Cd–Cl": 2.56}, "neighbours": {"N": "1 H at 1.03 Å and 2 C at 1.34 Å (C–N–C 123°)", "H1, H2, H4, H6, H7, H8 and H11": "1 C at 1.08 Å", "H3": "1 N at 1.03 Å, facing 1 Cl at 2.24 Å (N–H···Cl 151°)", "H5": "1 O at 1.02 Å, facing 1 O at 1.57 Å (O–H···O 178°)", "H9 and H10": "1 O at 0.98 Å, facing 1 O at 1.85 to 1.94 Å (O–H···O 170 to 176°)", "Cd": "2 O at 2.33 and 2.35 Å and 4 Cl at 2.56 to 2.64 Å [CdO₂Cl₄ octahedron, angles 85 to 97°]", "C1 and C11": "2 O at 1.22 to 1.32 Å (123 to 126° apart) and 1 C at 1.49 to 1.51 Å", "C2 and C3": "1 H at 1.08 Å, 1 N at 1.34 Å and 1 C at 1.37 to 1.38 Å (N–C–C 119 to 120°)", "C4, C6, C7, C9 and C13": "1 H at 1.08 Å and 2 C at 1.37 to 1.40 Å (C–C–C 119 to 121°)", "C5, C8, C10 and C12": "3 C at 1.39 to 1.51 Å", "O1": "1 C at 1.22 Å", "O2": "1 H at 1.02 Å and 1 C at 1.32 Å", "O3": "2 H at 0.98 Å (105° apart)", "O4 and O5": "1 C at 1.26 Å and 1 Cd at 2.33 to 2.35 Å (C–O–Cd 126 to 135°)", "Cl1": "2 Cd at 2.56 and 2.59 Å (85° apart)", "Cl2": "1 H at 2.24 Å (bonded to another atom) and 2 Cd at 2.60 and 2.64 Å (Cd–Cl–Cd 83°)"}, "shortest_distances_of_other_pairs_Å": {"Cd–Cd": 3.47}, "lowest_mixture_of_other_formulas": [{"formula": "C", "share_of_atoms": 0.379}, {"formula": "H2O", "space_group": "R-3", "share_of_atoms": 0.318, "formation_energy_eV_per_atom": -1.067, "structure_is_from": "the Materials Project"}, {"formula": "NH4CdCl3", "space_group": "Pnma", "share_of_atoms": 0.136, "formation_energy_eV_per_atom": -0.954, "structure_is_from": "the Materials Project"}, {"formula": "NH4Cl", "space_group": "P-43m", "share_of_atoms": 0.091, "formation_energy_eV_per_atom": -0.706, "structure_is_from": "the Materials Project"}, {"formula": "CdCO3", "space_group": "R-3c", "share_of_atoms": 0.076, "formation_energy_eV_per_atom": -1.547, "structure_is_from": "the Materials Project"}], "energy_above_that_mixture_meV_per_atom": 168}, "structure": {"cell": {"a": 7.793, "b": 6.932, "c": 13.344, "beta": 103.75}, "sites": [["N", "2a", 0.0196, 0.0109, 0.3473], ["H", "2a", 0.0558, 0.29, 0.3005], ["H", "2a", 0.0222, 0.2329, 0.6082], ["H", "2a", 0.1354, 0.0152, 0.4036], ["H", "2a", 0.0897, 0.9139, 0.125], ["H", "2a", 0.2195, 0.4414, 0.1104], ["H", "2a", 0.2374, 0.7924, 0.8268], ["H", "2a", 0.3188, 0.2126, 0.7304], ["H", "2a", 0.3365, 0.0906, 0.8855], ["H", "2a", 0.3971, 0.3299, 0.2487], ["H", "2a", 0.3714, 0.5524, 0.2476], ["H", "2a", 0.3709, 0.5871, 0.9912], ["Cd", "2a", 0.4909, 0.6944, 0.4961], ["C", "2a", 0.0252, 0.0044, 0.9178], ["C", "2a", 0.0323, 0.6672, 0.7117], ["C", "2a", 0.0782, 0.3506, 0.6587], ["C", "2a", 0.1931, 0.6649, 0.7816], ["C", "2a", 0.196, 0.0008, -0.0031], ["C", "2a", 0.2079, 0.9512, 0.0998], ["C", "2a", 0.241, 0.3428, 0.7271], ["C", "2a", 0.3015, 0.5022, 0.7895], ["C", "2a", 0.3478, 0.0523, 0.9653], ["C", "2a", 0.3713, 0.9552, 0.17], ["C", "2a", 0.3851, 0.9392, 0.2842], ["C", "2a", 0.4756, 0.5024, 0.8628], ["C", "2a", 0.4891, 0.552, 0.9656], ["O", "2a", 0.0158, 0.0562, 0.8292], ["O", "2a", 0.1126, 0.4443, 0.0488], ["O", "2a", 0.3856, 0.4429, 0.2039], ["O", "2a", 0.3781, 0.7758, 0.3239], ["O", "2a", 0.403, 0.0984, 0.3313], ["Cl", "2a", 0.2487, 0.4369, 0.4672], ["Cl", "2a", 0.2951, 0.9455, 0.5621]], "relaxed_in": "r²SCAN+rVV10", "before_relaxation": {"source": "a measured one from the Crystallography Open Database", "space_group": "P2_1", "cell": {"a": 8.036, "b": 7.113, "c": 13.556, "beta": 104.72}, "sites": [["N", "2a", 0.0141, 0, 0.3533], ["H", "2a", 0.0248, 0.2642, 0.312], ["H", "2a", 0.0325, 0.2328, 0.6214], ["H", "2a", 0.1132, 0.002, 0.3963], ["H", "2a", 0.1173, 0.9431, 0.1238], ["H", "2a", 0.1819, 0.4888, 0.0907], ["H", "2a", 0.2376, 0.7651, 0.8038], ["H", "2a", 0.3011, 0.2253, 0.7352], ["H", "2a", 0.3545, 0.0569, 0.9028], ["H", "2a", 0.36, 0.3494, 0.2458], ["H", "2a", 0.3641, 0.5647, 0.2501], ["H", "2a", 0.3829, 0.5515, 0.9799], ["Cd", "2a", 0.4947, 0.7091, 0.4974], ["C", "2a", 0.0417, 0.0054, 0.92], ["C", "2a", 0.0424, 0.6561, 0.6986], ["C", "2a", 0.0768, 0.3395, 0.6585], ["C", "2a", 0.1985, 0.6567, 0.7669], ["C", "2a", 0.2091, 0.0008, 0.0008], ["C", "2a", 0.2172, 0.9674, 0.1033], ["C", "2a", 0.2361, 0.335, 0.7263], ["C", "2a", 0.3, 0.4966, 0.7818], ["C", "2a", 0.36, 0.0332, 0.971], ["C", "2a", 0.377, 0.9708, 0.1752], ["C", "2a", 0.3889, 0.9574, 0.2878], ["C", "2a", 0.4718, 0.4975, 0.8567], ["C", "2a", 0.4827, 0.5307, 0.9587], ["O", "2a", 0.034, 0.0426, 0.8321], ["O", "2a", 0.0942, 0.4634, 0.0466], ["O", "2a", 0.3735, 0.4631, 0.2024], ["O", "2a", 0.389, 0.7967, 0.3279], ["O", "2a", 0.399, 0.1118, 0.3334], ["Cl", "2a", 0.2558, 0.4553, 0.4675], ["Cl", "2a", 0.3044, 0.9581, 0.561]]}}, "measured": ["Measured at an unlisted temperature: a = 8.036 Å, b = 7.113 Å, c = 13.556 Å and β = 104.72° (Li and Zheng, Zeitschrift für Kristallographie - New Crystal Structures, 2016; COD 8107080). The relaxed volume is 6.6% smaller. In the measured cell, the relaxed fractional coordinates put every atom but H within 0.24 Å of its measured place, and every H within 0.48 Å. A measured place of H is often rough, above all where it was found with X-rays, which hardly see H and put it too near the atom that it is bonded to."], "notes_on_the_results": {"notes": ["DFT reaches this structure both by itself and after a learned potential has taken the relaxation's first steps. No distortion of lower symmetry was looked for, except any that an order of spins or orbitals brings, so the crystal may be unstable against one.", "Its volume ends 7% smaller than in the measured structure from which it began. The calculation leaves out thermal and zero-point expansion.", "Through its 2 O and 4 Cl, Cd shares edges with 2 Cd. That count leaves out N and C.", "The strongest bonds, judged by their lengths, form chains and separate H₂O groups, and the shortest contact between those is H–O at 1.57 Å. Between atoms other than H it is O–O at 2.59 Å.", "No moments survive from a start with parallel spins.", "The band gap is indirect, from a point near k = (0.24, 0, 0.27) to the zone-boundary point k = (0.5, 0, −0.5). At their nearest, the two edges' k-points lie 0.27 Å⁻¹ apart. The least direct gap lies at a point near k = (0.43, 0, 0.26). Here k is in the reciprocal axes of the conventional cell."]}, "run_times": {"relaxation_and_ground_state": ["The learned potential PET-MAD, first guess at the structure, which DFT may not use (66 atoms): 45 s on 4 vCPUs (AMD EPYC).", "r²SCAN+rVV10 single point, 2 runs (66 atoms, 12 k-points, spin-polarised): 16 to 25 s each on 16 vCPUs (AMD EPYC).", "r²SCAN+rVV10 relaxation, 4 runs (66 atoms): from 30 s (12 k-points, 5 steps) to 62 s (12 k-points, 14 steps) on 16 vCPUs (AMD EPYC), summing to 2.9 min.", "r²SCAN+rVV10 single point with band energies, 3 runs (66 atoms, 18 k-points): from 30 s (bands at 20 k-points) to 59 s (bands at 68 k-points) on 16 vCPUs (AMD EPYC), summing to 2.2 min.", "Together these used 94 vCPU-minutes."]}}